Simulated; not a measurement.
{"formula": "Y3Ir2AuIn3", "space_group": "P-62m", "property": "phonon-limited electrical resistivity", "method": {"name": "Harmonic phonons and their coupling to the electrons by linear response in PBEsol, with spin–orbit coupling, and then the Boltzmann equation, whose result our own script scales to the converged plasma energy", "program": "dft", "known_error": "In our tests on 16 heavy metals it gave 0.6 to 1.3 times the measured resistivities, and typically 0.85 times."}, "notes": ["The mesh of phonons stands for a supercell 11 Å wide. The electrons' smearing of 0.4 eV, with which the phonons were calculated, can hide a weak charge-density wave. For the sums over the Fermi surface, the phonons and their coupling were interpolated onto a much denser mesh.", "The resistivity that is given without an axis is the inverse of the conductivity's mean over directions, the mean free path is a mean too, and the plasma energy a root mean square.", "In our tests on 19 superconductors, which were without spin–orbit coupling, λ in PBEsol missed the value inferred from experiment by a factor of 1.4 on average.", "It's in PBEsol since we don't run r²SCAN's linear response with spin–orbit coupling."], "caution": "Some of these results are doubtful; see the notes after them.", "structure": {"cell": {"a": 7.635, "c": 3.867}, "sites": [["Y", "3f", 0.4092, 0, 0], ["Ir", "2d", "1/3", "2/3", 0.5], ["Au", "1a", 0, 0, 0], ["In", "3g", 0.7315, 0, 0.5]], "relaxed_in": "r²SCAN", "starting_structure": "a calculated one from the Open Quantum Materials Database"}, "values": {"resistivity_300K_microohm_cm": 53, "resistivity_by_axis_300K_microohm_cm": {"a": 95, "c": 28}, "resistivity_rise_300K_percent_per_K": 0.35, "resistivity_77K_microohm_cm": 10, "resistivity_of_8nm_wire_along_best_of_three_axes_300K_microohm_cm": 34, "current_weighted_mean_free_path_300K_nm": 3.7, "drude_lifetime_300K_fs": 8.0, "electronic_thermal_conductivity_by_wiedemann_franz_300K_W_per_m_K": 14, "plasma_energy_eV": 3.4, "plasma_energy_by_axis_eV": {"a": 2.6, "c": 4.6}, "root_mean_square_fermi_speed_1e6_m_per_s": 0.35, "states_of_both_spins_at_fermi_level_per_eV_per_atom": 0.77, "electron_phonon_coupling_lambda": 0.52, "transport_electron_phonon_coupling": 0.53, "phonon_energy_below_which_half_of_the_transport_coupling_lies_meV": 12, "phonon_energy_below_which_half_of_the_resistivity_at_77K_lies_meV": 11}, "ground_state": {"method": "r²SCAN", "program": "dft", "energy_above_hull_meV_per_atom": 23, "magnetic_order": "none"}, "notes_on_the_results": {"notes": ["The values aren't for the structure given, but for the one to which it relaxes again in PBEsol without spin–orbit coupling, where its volume is 2.6% smaller.", "In μΩ cm, the resistivity is 1207 times the transport coupling, λ_tr, over the square of the plasma energy in eV, times 0.98 for how fully 300 K excites the phonons, and times 0.98 for the rest: the current favours the states that scatter least, and the bands change within kT of the Fermi level. The rise with temperature and the value at 77 K are by Ziman's formula, which at 77 K lay 10 to 80% above the full Boltzmann equation in our tests.", "The wire is a square one along c, the best of three directions at right angles, whose walls scatter every electron diffusely. Wires in other directions may differ: in our two tests on cubic metals, they gave up to 7% more in NiAl, and about twice as much in ReO₃.", "The mean free path isn't scaled to the converged plasma energy, and its convergence with the mesh for the Fermi surface wasn't checked. With an eighth of the points on the mesh for the Fermi surface, the resistivity comes out 1% higher, and the wire's differs by 1%. The full mesh's density of states is within 3% of the converged one. The phonons' own mesh wasn't refined. At q = (0, 0, 0.5) and q = (0.5, 0, 0.5) in the reciprocal axes of the cell that is given, where a distortion would double the primitive cell, the phonons are merely interpolated, so an instability there could be missed."]}, "run_times": {"this_property": ["PBEsol single point, 2 runs (9 atoms): 13 s (54 k-points) and 28 s (637 k-points) on 4 vCPUs (Intel Xeon).", "PBEsol relaxation (9 atoms, 250 k-points, 5 steps): 31 s on 4 vCPUs (Intel Xeon).", "PBEsol relaxation (9 atoms, 637 k-points, 7 steps): 28 s on 16 vCPUs (Intel Xeon).", "PBEsol+SOC DFPT electron–phonon coupling with its ground state, Boltzmann resistivity and Eliashberg equations (9 atoms, 324 k-points, 12-point q-mesh, 6,144-point fine k- and q-mesh): 38 min on 60 vCPUs (Intel Xeon).", "Together these used 38 vCPU-hours."]}}